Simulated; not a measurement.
{"formula": "Zr5Sb3S", "space_group": "P6_3/mcm", "property": "dilute substitutional solute", "of": {"solute": "Au"}, "method": {"name": "r²SCAN supercell, relaxed in a fixed cell and corrected for its strain", "program": "dft", "known_error": "In pure non-magnetic metals, plain r²SCAN missed 22 measured heats of solution by 0.13 eV on average and up to 0.5, 32 changes of volume by 0.6 Å³ and up to 3.8, with transition metals' the worst, and 18 bindings with a vacancy by 0.07 eV and up to 0.2, and all three heats at saturation were 0.3 to 0.7 eV too high; no compound was checked."}, "notes": ["One atom of Au took the place of one of Sb or S or Zr in a supercell of 54 atoms that repeats every 10.4 Å, and the atoms were relaxed in the fixed cell. Each of four unlike sites was calculated.", "An element's sites are numbered in the order in which the structure lists them.", "The values leave out spin–orbit coupling."], "caution": "Some of these results are doubtful; see the notes after them.", "structure": {"cell": {"a": 8.463, "c": 6.089}, "sites": [["Zr", "4d", "1/3", "2/3", 0], ["Zr", "6g", 0.2507, 0, 0.25], ["Sb", "6g", 0.6022, 0, 0.25], ["S", "2b", 0, 0, 0]], "relaxed_in": "r²SCAN", "starting_structure": "a calculated one from the Materials Project"}, "values": {"replaces": "Sb", "heat_of_solution_from_its_element_eV": -0.58, "chemical_potential_of_the_replaced_atom_for_that_heat_from_its_element_eV": -0.97, "heat_of_solution_at_saturation_eV": 0.32, "change_of_volume_Å3_per_solute_atom": -3.5}, "ground_state": {"method": "r²SCAN", "program": "dft", "energy_above_hull_meV_per_atom": 0, "magnetic_order": "none"}, "notes_on_the_results": {"notes": ["Its heat of solution on Sb is −0.58 eV, counted from fcc Au (space group Fm-3m), so dissolving it gives off heat. That is for the growth of the host that favours the solute most, with a chemical potential, counted from the element at 0 K, of −0.97 eV for Sb, in equilibrium with solid ZrS (structure by analogy) and solid Zr₁₀Sb₇ from our own calculations. The heat would be −0.27 eV on S, 1.11 eV on Zr1 and 1.48 eV on Zr2, in the growth that favours each. So those differences needn't be site preferences. The Au prefers the site of Sb to that of S by 0.30 eV where the host is grown poorest in Sb or S, and the site of Sb to that of S by 0.23 eV where it is poorest in Zr. At saturation the heat on Sb is 0.32 eV, with chemical potentials, counted from the elements at 0 K, of −0.89 eV for Au and −0.97 eV for Sb, in equilibrium with solid ZrS (structure by analogy), solid Zr₁₀Sb₇ from our own calculations and solid Zr₅AuSb₃ (structure by analogy). That heat depends on how stable solid ZrS, solid Zr₁₀Sb₇ and solid Zr₅AuSb₃ really are, for which only a predicted structure was used. The higher the heat at saturation, the less dissolves.", "With the Au on Sb, relaxing moves the nearest atoms: 9 Zr by 0.02 Å inwards on average; 2 Sb by 0.07 Å inwards. The Au ends 0.02 Å off the site, and as nearest neighbours has 9 Zr at 2.92 to 3.24 Å and 2 Sb at 3.45 Å. By the cell's stress and the host's bulk modulus, each atom of Au would shrink the crystal by 3.5 Å³, or 17% of a mean atom's volume. This state has no moments, and no run started with one on the solute.", "On S the Au would change the volume by +6.7 Å³, and has 6 Zr at 2.77 Å and 2 S at 2.93 Å. On Zr1 it would change the volume by +3.3 Å³, ends 0.70 Å off the site, and has 4 Sb at 2.76 to 2.98 Å and 4 Zr at 3.06 Å. On Zr2 it would change the volume by +5.9 Å³, ends 0.92 Å off the site, and has 4 Sb at 2.70 to 3.09 Å, 1 S at 2.91 Å and 4 Zr at 3.01 to 3.23 Å.", "No site between the atoms was calculated. Each cell was relaxed again after the Au had been pushed 0.3 Å off its place, so that no symmetry could hold it. That lowered the cell's energy by 0.11 eV for the lone Au on Zr1, and the results above are for that form. A lower form may still have been missed. Zero-point motion and the entropy of vibrations are left out."]}, "run_times": {"this_property": ["Choice of a supercell: 3 s on 16 vCPUs (AMD EPYC).", "r²SCAN single point, 13 runs: from 18 s (18 atoms, 384 k-points) to 4.2 min (54 atoms, 128 k-points) on 16 vCPUs (AMD EPYC), summing to 19 min.", "r²SCAN relaxation in a fixed cell, 13 runs (54 atoms, 3×3×3 k-mesh): from 29 s (4 steps) to 2.6 min (7 steps) on 16 vCPUs (AMD EPYC), summing to 17 min.", "Together these used 9.8 vCPU-hours.", "Its runs, timed or not, include those on the perfect crystal, but not any shared ones behind its elements' energies and its competing phases."]}}